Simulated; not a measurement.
{"formula": "TlBeCl3", "space_group": "C2/m", "property": "refractive index and optical absorption", "method": {"name": "r²SCAN+rVV10 by independent particles, moved to HSE06's gap, without excitons, local fields, phonons or spin–orbit coupling", "program": "dft", "known_error": "In our tests on 54 crystals with direct gaps over 1.2 eV, it missed the refractive index measured below the gap by 3% on average, while Abbe numbers were about a quarter too high, and absorption near the edge was often only half the measured."}, "notes": ["If p, d or f levels of Tl form a band edge, spin–orbit coupling mixes them, which can brighten a weak or forbidden transition, though not one that parity forbids, and can shrink the spread between polarisations.", "The onsets share the error of HSE06's gap. In our tests on ten halides of Tl or Pb, HSE06 without spin–orbit coupling missed the measured gap by 0.3 eV on average, either way.", "In our tests on five halides of Tl or Pb, HSE06's gap with the coupling was 0.4 to 1.0 eV narrower than the measured one.", "Coordinates of k are in the reciprocal axes of the conventional cell.", "The remaining notes are on the crystal's structure and ground state.", "Without spin–orbit coupling, the gap in r²SCAN+rVV10 of a halide of Tl or Pb is typically about 10% too narrow.", "With spin–orbit coupling a gap in r²SCAN+rVV10 is usually too narrow, so it needn't be nearer the real one than the gap without."], "caution": "Some of these results are doubtful; see the notes after them.", "values": {"refractive_index_at_long_wavelengths": 1.89, "electronic_permittivity": 3.58, "refractive_index_at_589_nm": 1.93, "refractive_index_at_589_nm_by_polarisation": {"at 34° from a": 1.92, "at 36° from c": 1.94, "along b": 1.94}, "birefringence_at_long_wavelengths": 0.026, "birefringence_at_589_nm": 0.028, "abbe_number": 32, "onset_of_direct_absorption_at_1_per_μm_eV": 5.37, "onset_above_band_gap_eV": 0.44, "onset_of_direct_absorption_at_10_per_μm_eV": 5.77, "direct_absorption_at_589_nm_per_μm": 0, "efficiency_of_an_ideal_solar_cell_0.5_μm_thick_by_direct_absorption_percent": 0.0}, "structure": {"cell": {"a": 10.615, "b": 8.752, "c": 5.171, "beta": 91.94}, "sites": [["Tl", "4i", 0.1729, 0, 0.7498], ["Be", "4g", 0, 0.3441, 0], ["Cl", "4i", 0.3979, 0, 0.2103], ["Cl", "8j", 0.113, 0.2191, 0.2271]], "relaxed_in": "r²SCAN+rVV10", "starting_structure": "a calculated one from the Open Quantum Materials Database"}, "ground_state": {"method": "r²SCAN+rVV10", "program": "dft", "energy_above_hull_meV_per_atom": 0, "magnetic_order": "none"}, "notes_on_the_results": {"notes": ["Every transition is moved up by 0.58 eV, which makes the least direct gap 4.93 eV, as in HSE06. That is also its band gap.", "The transition across r²SCAN+rVV10's least direct gap, at the zone-boundary point k = (1, 0, 0), is forbidden or nearly so: its Kane energy 2|p|²/m is under 0.01 eV. The first transition at that point whose mean Kane energy is 1 eV or more lies 0.44 eV higher.", "Direct absorption that is under 1 per μm, but can still matter in a thick piece, begins at the least direct gap of 4.93 eV.", "Some polarisation reaches 1 per μm at 5.35 eV, and at 5.50 eV all of them do, a spread of 0.15 eV. The first polarisation lies at 3° from a and the last along b, 90° apart.", "Up to 12 eV, the mean ε₂, smoothed by 0.1 eV, has a peak of 7.5 at 7.2 eV.", "Spin–orbit coupling, which is left out, narrows the least direct gap by 0.34 eV, and may move the onsets by as much."]}, "run_times": {"this_property": ["HSE06 single point with band energies (10 atoms, 36 k-points, bands at 4 k-points): 7 s on 16 vCPUs (AMD EPYC).", "r²SCAN+rVV10 single point with independent-particle optics (10 atoms, 64 k-points, 81 bands, k·p interpolation between the k-points): 56 s on 4 vCPUs (Intel Xeon).", "r²SCAN+rVV10 single point with independent-particle optics (10 atoms, 64 k-points, 1 k-point for the optics, 23 empty bands): 28 s on 4 vCPUs (Intel Xeon).", "Together these used 7.5 vCPU-minutes."]}}